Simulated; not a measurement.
{"formula": "Sc0.25Gd1.75O3", "space_group": "Ia-3", "property": "random alloy", "of": {"alloy": "(Sc1-xGdx)2O3", "x": 0.875}, "method": {"name": "r²SCAN on a special quasirandom cell of 40 atoms, at 0 K and without the entropy of mixing; the gap is HSE06's without spin–orbit coupling, from that cell's highest filled level to its lowest empty one", "program": "The DFT code, and icet 4.0 for the arrangement"}, "notes": ["The gap is that of one small arrangement, whose outermost levels may lie on a few atoms, so it can differ in a larger cell.", "r²SCAN can choose the wrong magnetic order for an end member, or give one to a crystal that really has none.", "The cell holds only 2 Sc atoms, so it is a rough stand-in for a random alloy.", "The distances are means over each shared site's 6 nearest atoms.", "Sc could take 2 kinds of site, and which it prefers wasn't sought.", "The formation energy is relative to ferromagnetic hcp Gd, hcp Sc (ferromagnetic in r²SCAN, unlike the real metal; the moments lower it by about 40 meV per atom) and O₂ molecules.", "Our list of phases has no other structure of this formula, so none was compared."], "values": {"band_gap_eV": 5.19, "mixing_energy_meV_per_atom": 18.1, "interaction_parameter_eV_per_shared_site": 0.413, "formation_energy_eV_per_atom": -3.721, "net_spin_moment_μB_per_atom": 0.0, "mean_sizes_of_spin_moments_in_atomic_spheres_μB": {"Gd": 6.84}, "density_g_per_cm3": 7.29, "volume_Å3_per_atom": 15.23, "volume_above_vegards_law_percent": 0.0, "mean_nearest_neighbour_distances_Å": {"Sc–O": 2.18, "Gd–O": 2.32}}, "structure": {"cell": {"a": 10.681}, "sites": [[{"Sc": 0.125, "Gd": 0.875}, "8a", 0, 0, 0], [{"Sc": 0.125, "Gd": 0.875}, "24d", 0.2822, 0, 0.25], ["O", "48e", 0.0979, 0.1398, 0.6289]], "relaxed_in": "r²SCAN", "starting_structure": "one between the relaxed Sc2O3 and Gd2O3, both begun in the structure of Sc2O3, which is a measured one from the Crystallography Open Database"}, "ground_state": {"method": "r²SCAN", "program": "dft", "energy_above_hull_meV_per_atom": 22}, "notes_on_the_results": {"notes": ["Among measured and predicted phases the hull is of Gd2O3 (Ia-3) and Gd3ScO6 (R-3), and lies 4 meV per atom below the end members in this structure, from which the mixing energy is taken.", "The cell's spins were started in the ferrimagnetic order that was found for Gd2O3. No other start was tried, so a lower state may exist, and a real alloy's spins may be disordered. The mixing energy is taken from each end member's own lowest state, which for Sc2O3 has no moments.", "The structure is the supercell's average, in Sc2O3's symmetry, and the atoms lie up to 0.20 Å from its sites. A learned potential took the relaxation's first steps, and DFT finished it."], "on_the_method": {"known_error": "In our tests on crystals other than halides to which it gave 4 to 6 eV, HSE06 missed 14 measured band gaps by 0.4 eV on average, nearly always too narrow, and 28 edges of absorption by as much, either way."}}, "run_times": {"this_property": ["The learned potential PET-MAD, first guess at the structure, which DFT may not use (40 atoms): 12 s on 4 vCPUs (AMD EPYC).", "r²SCAN single point, 2 runs (40 atoms, spin-polarised): 25 s (3×3×3 k-mesh) and 75 s (16 k-points, light settings) on 4 vCPUs.", "r²SCAN single point, 60 runs: from 10 s (40 atoms, 5×5×5 k-mesh) to 8.6 min (80 atoms, 2×2×2 k-mesh, spin-polarised, light settings) on 16 vCPUs, summing to 95 min.", "r²SCAN relaxation, 3 runs (40 atoms, 3×3×3 k-mesh): from 12 s (4 steps) to 7.1 min (spin-polarised, 4 steps) on 16 vCPUs, summing to 10 min.", "r²SCAN single point with band energies, 5 runs (40 atoms): from 8 s (3×3×3 k-mesh, bands at 25 k-points) to 11 min (4×4×4 k-mesh, bands at 80 k-points, spin-polarised) on 16 vCPUs, summing to 25 min.", "r²SCAN single point with band energies (40 atoms, 3×3×3 k-mesh, bands at 2 k-points): 10 s on 4 vCPUs (AMD EPYC).", "The learned potential PET-OMat, first guess at the structure, which DFT may not use (40 atoms): 8 s on 4 vCPUs (Intel Xeon).", "The learned potential PET-OMat, relaxations of the shaken end members, with the choice of their supercell (40 atoms): 21 s on 4 vCPUs (Intel Xeon).", "icet and the learned potential PET-OMat, search for a special quasirandom structure, and its relaxation to start DFT from (40 atoms): 28 s on 4 vCPUs (Intel Xeon).", "HSE06 single point (40 atoms, 2×2×2 k-mesh, spin-polarised): 7.3 min on 32 vCPUs (Intel Xeon).", "Together these used 39 vCPU-hours.", "Its runs, timed or not, include those on its pure end members."]}}